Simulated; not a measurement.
{"formula": "MgPd2Zn3", "space_group": "C2/c", "property": "electric field gradients and quadrupole couplings", "method": {"name": "r²SCAN", "program": "our DFT code", "known_error": "In our tests on 74 crystals, 83 quadrupole couplings of various elements lay typically 10% from the measured ones, and within 25% four times in five, though small ones can be far off."}, "notes": ["The gradients are for atoms at rest. Vzz is the tensor's principal value of largest size. A coupling is the size of eQVzz/h, for the isotope's tabulated quadrupole moment Q (Stone, IAEA, INDC(NDS)-0833, 2021). A site's number counts its element's sites in the structure's order.", "The gradient at Pd is what is left of large parts that cancel. In our repeats of gradients over 0.3 × 10²¹ V/m² that passed our other checks, our DFT code's and VASP's sizes differed by over a quarter at 3 of 36 sites of Pd and 12 of 55 of Pt."], "caution": "Some of these results are doubtful; see the notes after them.", "structure": {"cell": {"a": 5.299, "b": 8.286, "c": 8.201, "beta": 104.16}, "sites": [["Mg", "4e", 0, 0.1288, 0.25], ["Pd", "8f", 0.1701, 0.1279, 0.6063], ["Zn", "4e", 0, 0.617, 0.25], ["Zn", "8f", 0.16, 0.3794, 0.0662]], "relaxed_in": "r²SCAN", "starting_structure": "a calculated one from the Alexandria database"}, "values": {"sites": {"Mg": {"Vzz_1e21_V_per_m2": -0.88, "asymmetry": 0.62, "isotope": "25Mg", "quadrupole_coupling_size_MHz": 4.23, "highest_NQR_line_MHz": 1.19}, "Pd": {"Vzz_1e21_V_per_m2": -2.55, "asymmetry": 0.71, "isotope": "105Pd", "quadrupole_coupling_size_MHz": 40.8, "highest_NQR_line_MHz": 11.3}, "Zn1": {"Vzz_1e21_V_per_m2": 3.69, "asymmetry": 0.8, "Vzz_axis": "towards a neighbouring Mg", "isotope": "67Zn", "quadrupole_coupling_size_MHz": 10.9, "highest_NQR_line_MHz": 2.98}, "Zn2": {"Vzz_1e21_V_per_m2": 3.3, "asymmetry": 0.51, "Vzz_axis": "at 88° to its shortest bond (to Zn)", "isotope": "67Zn", "quadrupole_coupling_size_MHz": 9.74, "highest_NQR_line_MHz": 2.79}}}, "ground_state": {"method": "r²SCAN", "program": "our DFT code", "energy_above_hull_meV_per_atom": 40, "magnetic_order": "none"}, "notes_on_the_results": {"notes": ["At Mg and Pd, a coarser mesh of k-points may change the gradient by up to a quarter, or by 0.04 × 10²¹ V/m² where it is small.", "Where the asymmetry is near 1, Vzz's sign and axis say little."]}, "run_times": {"this_property": ["Our DFT code, r²SCAN single point with electric field gradients, 2 runs (12 atoms): 18 s (1,152 k-points) and 18 s (600 k-points) on 16 vCPUs (AMD EPYC)."]}}